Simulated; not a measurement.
{"formula": "Sc2MgCu3", "space_group": "P-3m1", "property": "relaxed structure and formation energy", "method": {"name": "r²SCAN", "program": "dft", "known_error": "On alloys and other crystals with few anions or none in our tests, it missed measured formation enthalpies by 0.05 eV per atom and volumes by 1.5% on average. Its competing phases and elements may have used any of our builds. Put on one zero, their energies agreed within 0.13 meV per atom in nine of ten, but about one magnetic run in fifty ended in another state."}, "notes": ["A learned potential took the relaxation's first steps, and DFT finished it. No distortion of lower symmetry was looked for, except any that an order of spins or orbitals brings, so the crystal may be unstable against one.", "The hull is built from a list of measured and predicted phases of these elements, in the same method. Most of those were relaxed by a learned potential and then loosely by DFT, which in a few left the potential's cell as it was.", "In our tests the cohesive energies of 22 transition metals missed by 0.4 eV per atom on average, and a compound carries its elements' errors in proportion.", "The states at the Fermi level are averaged over about 0.1 eV.", "A label such as Sc1 counts that element's sites, in the structure's order.", "The formation energy is relative to hcp Sc (ferromagnetic in r²SCAN, unlike the real metal; the moments lower that metal by about 40 meV per Sc atom), hcp Mg and fcc Cu.", "Our list of phases has no other structure of this formula, so none was compared."], "values": {"formation_energy_eV_per_atom": -0.219, "energy_above_hull_meV_per_atom": 11, "cohesive_energy_eV_per_atom": 3.79, "band_gap_eV": 0.0, "states_at_fermi_level_per_eV_per_atom": 0.6, "unenhanced_sommerfeld_coefficient_mJ_per_K2_per_mol_of_atoms": 1.42, "density_g_per_cm3": 5.16, "volume_Å3_per_atom": 16.35, "magnetic_order": "none", "dimensions_of_bonding": 3, "is_polar": false, "nearest_neighbours_Å": {"Mg–Cu": 2.72, "Sc–Cu": 2.74}, "neighbours": {"Sc1": "8 Cu (6 at 2.75 and 2 at 2.78 Å) and 6 Sc at 3.24 Å", "Sc2": "8 Cu (6 at 2.75 and 2 at 2.77 Å) and 6 Mg at 3.20 Å", "Sc3": "8 Cu (4 at 2.74, 1 at 2.80 and 3 at 2.81 Å), 3 Mg at 3.16 Å and 3 Sc at 3.24 Å", "Mg": "8 Cu at 2.72 to 2.83 Å and 6 Sc (3 at 3.16 and 3 at 3.20 Å)", "Cu1": "5 Sc (3 at 2.74, 1 at 2.77 and 1 at 2.78 Å), 3 Mg at 2.77 Å and 6 Cu (3 at 3.22 and 3 at 3.23 Å)", "Cu2": "4 Mg (1 at 2.72 and 3 at 2.78 Å), 4 Sc (1 at 2.74 and 3 at 2.75 Å) and 6 Cu (3 at 3.14 and 3 at 3.22 Å)", "Cu3": "7 Sc (3 at 2.75, 1 at 2.80 and 3 at 2.81 Å), 1 Mg at 2.83 Å and 6 Cu (3 at 3.14 and 3 at 3.23 Å)"}, "lowest_mixture_of_other_formulas": [{"formula": "Sc2MgCu2", "space_group": "P4/mbm", "share_of_atoms": 0.556, "formation_energy_eV_per_atom": -0.224, "structure_is_by_analogy": true}, {"formula": "ScMgCu4", "space_group": "F-43m", "share_of_atoms": 0.333, "formation_energy_eV_per_atom": -0.226, "structure_is_by_analogy": true}, {"formula": "ScCu", "space_group": "Pm-3m", "share_of_atoms": 0.111, "formation_energy_eV_per_atom": -0.27, "structure_is_from": "the Materials Project"}], "energy_above_that_mixture_meV_per_atom": 11}, "structure": {"cell": {"a": 4.518, "c": 11.095}, "sites": [["Sc", "1a", 0, 0, 0], ["Sc", "1b", 0, 0, 0.5], ["Sc", "2d", "1/3", "2/3", 0.1736], ["Mg", "2d", "1/3", "2/3", 0.6664], ["Cu", "2c", 0, 0, 0.2505], ["Cu", "2d", "1/3", "2/3", 0.4209], ["Cu", "2d", "1/3", "2/3", 0.9214]], "relaxed_in": "r²SCAN", "before_relaxation": {"source": "a calculated one from the Alexandria database", "space_group": "P-3m1", "cell": {"a": 4.556, "c": 11.161}, "sites": [["Sc", "1a", 0, 0, 0], ["Sc", "1b", 0, 0, 0.5], ["Sc", "2d", "1/3", "2/3", 0.1738], ["Mg", "2d", "1/3", "2/3", 0.6661], ["Cu", "2c", 0, 0, 0.2505], ["Cu", "2d", "1/3", "2/3", 0.4205], ["Cu", "2d", "1/3", "2/3", 0.9215]]}}, "notes_on_the_results": {"notes": ["The relaxed crystal is itself among the listed phases, one from Alexandria.", "No lower state came from starting with parallel or opposed spins."]}, "run_times": {"relaxation_and_ground_state": ["The learned potential PET-MAD, first guess at the structure, which DFT may not use (12 atoms): 12 s on 4 vCPUs (AMD EPYC).", "r²SCAN single point, 10 runs (12 atoms): from 10 s (243 k-points, light settings) to 20 s (243 k-points, spin-polarised, light settings) on 4 vCPUs (AMD EPYC), summing to 2.6 min.", "r²SCAN single point, 2 runs (24 atoms, 128 k-points, spin-polarised, light settings): 27 to 34 s each on 16 vCPUs (AMD EPYC).", "r²SCAN relaxation (12 atoms, 243 k-points, 5 steps): 11 s on 16 vCPUs (AMD EPYC).", "r²SCAN single point with band energies (12 atoms, 243 k-points, bands at 139 k-points): 10 s on 16 vCPUs (AMD EPYC).", "Together these used 33 vCPU-minutes."]}}